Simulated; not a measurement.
{"formula": "NbRu2Zn", "space_group": "P4/mmm", "property": "orbital make-up of the electronic states", "method": {"name": "r²SCAN, with Löwdin's projections of the states", "program": "our DFT code", "known_error": "In our tests on 61 crystals, our DFT code and VASP agreed within 0.05 eV on a centre and 1 point on a share nine times in ten, but another choice of orbitals often changes a share by 10 to 60% of itself, and typically moves a centre by 0.1 eV, or by 0.3 for an early metal's d and 0.7 for a metal's p."}, "notes": ["Our DFT code projects the states on free atoms' orbitals, made orthogonal by Löwdin's method, and our own script averages over energy, so counts and shares are approximate.", "A shell's centre is the mean energy of the middle 80% of its filled states, over all its element's atoms, and its marks are the means around their 10% and 90% points. Its count includes its share of the bonds, so a formally empty shell has one too.", "In our tests against measurement (in arXiv:1505.05245 and arXiv:2007.11150), r²SCAN put the d states of Zn and Cd 1.6 to 3.2 eV too high.", "Energies are from the Fermi level, and states are counted down to −12 eV, or −17 for Nb 4d and Zn 3d. A shell may have gaps between its marks, so its centre is a mean and needn't be a level. Weight in a distant band can pull a mark far out, and the centre too.", "Densities of states are of both spins, and are converged to about 5%, except beside narrow peaks and in dips. Those at the Fermi level are averaged over about 0.1 eV, so beside a steep edge they take in its tail.", "The rest of the states lies in shells that aren't named, such as most elements' outer s, or in no orbital, as between the atoms. Most metals' empty p shells aren't projected on, so their neighbours' counts and shares take in part of that weight."], "values": {"filled_shells": {"Nb 4d": {"electrons_per_atom": 4.0, "centre_eV": -2.97, "lower_mark_eV": -4.7, "upper_mark_eV": -1.0}, "Ru 4d": {"electrons_per_atom": 7.5, "centre_eV": -2.28, "lower_mark_eV": -4.5, "upper_mark_eV": -0.6}, "Zn 3d": {"electrons_per_atom": 9.9, "centre_eV": -6.94, "lower_mark_eV": -7.2, "upper_mark_eV": -6.2}}, "states_at_the_fermi_level_per_eV_per_atom": 0.42, "mean_states_per_eV_per_atom_in_ranges_from_the_fermi_level": {"−1.5 to 0 eV": 1.04, "−0.3 to 0 eV": 0.72, "0 to 0.3 eV": 0.32, "0 to 1.5 eV": 0.47}, "shares_at_the_fermi_level_percent": {"Ru 4d": 60, "Nb 4d": 16, "Zn 3d": 1, "the rest": 24}, "states_at_the_fermi_level_per_eV_per_atom_of_its_element": {"Nb 4d": 0.26, "Ru 4d": 0.5, "Zn 3d": 0.02}}, "structure": {"cell": {"a": 3.135, "c": 5.92}, "sites": [["Nb", "1a", 0, 0, 0], ["Ru", "2h", 0.5, 0.5, 0.2566], ["Zn", "1b", 0, 0, 0.5]], "relaxed_in": "r²SCAN", "starting_structure": "a calculated one from the Open Quantum Materials Database"}, "ground_state": {"method": "r²SCAN", "program": "our DFT code", "energy_above_hull_meV_per_atom": 0, "magnetic_order": "none"}, "notes_on_the_results": {"notes": ["Within 1.5 eV of the Fermi level the density of states, per eV and atom and averaged over about 0.1 eV, is highest (1.57) at −0.90 eV. It stays above half of that from −1.23 to −0.18 eV. Within 1.5 eV of the Fermi level it is lowest (0.17) at +0.65 eV."]}, "run_times": {"this_property": ["Our DFT code, r²SCAN single point with density of states (4 atoms, 726 k-points, 4,851-point k-mesh for the density of states): 21 s on 4 vCPUs (AMD EPYC)."]}}